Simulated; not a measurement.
{"formula": "La4GeAsN", "space_group": "Cmcm", "property": "relaxed structure and formation energy", "method": {"name": "r²SCAN+rVV10", "program": "dft", "known_error": "On compounds with a large volume per atom in our tests, it missed measured formation enthalpies by 0.06 eV per atom and volumes by 1.7% on average. Its competing phases and elements may have used any of our builds. Put on one zero, their energies agreed within 0.13 meV per atom in nine of ten, but about one magnetic run in fifty ended in another state."}, "notes": ["DFT took every step of the relaxation. No distortion of lower symmetry was looked for, except any that an order of spins or orbitals brings, so the crystal may be unstable against one.", "The hull is built from a list of measured and predicted phases of these elements, in the same method. Most of those were relaxed by a learned potential and then loosely by DFT, which in a few left the potential's cell as it was.", "The states at the Fermi level are averaged over about 0.1 eV.", "A label such as La1 counts that element's sites, in the structure's order.", "Our list of phases has no other structure of this formula, so none was compared.", "r²SCAN+rVV10 can give a metal moments that are too large, or that the real one lacks, and can choose the wrong order."], "caution": "Some of these results are doubtful; see the notes after them.", "values": {"formation_energy_eV_per_atom": -1.206, "energy_above_hull_meV_per_atom": 107, "cohesive_energy_eV_per_atom": 5.33, "band_gap_eV": 0.0, "states_at_fermi_level_per_eV_per_atom": 0.53, "unenhanced_sommerfeld_coefficient_mJ_per_K2_per_mol_of_atoms": 1.26, "density_g_per_cm3": 6.3, "volume_Å3_per_atom": 27.02, "magnetic_order": "ferromagnetic", "kind_of_order_is_decided_in_this_method": true, "net_moment_μB_per_formula_unit": 1.12, "dimensions_of_bonding": 3, "is_polar": false, "nearest_neighbours_Å": {"La–N": 2.44, "La–As": 3.07, "La–Ge": 3.09}, "neighbours": {"La1": "1 N at 2.47 Å, 3 Ge (1 at 3.09 and 2 at 3.47 Å), 2 As at 3.46 Å and 4 La at 3.73 Å", "La2": "3 As (1 at 3.07 and 2 at 3.46 Å), 1 N at 3.24 Å, 2 Ge at 3.46 Å and 4 La at 3.73 Å", "La3": "2 N at 2.44 Å (180° apart), 2 Ge at 3.27 Å, 2 As at 3.28 Å and 8 La (2 at 3.40, 2 at 3.41 and 4 at 3.73 Å)", "Ge": "9 La at 3.09 to 3.47 Å", "As": "9 La (1 at 3.07, 4 at 3.28 and 4 at 3.46 Å)", "N": "6 La (4 at 2.44, 1 at 2.47 and 1 at 3.24 Å)"}, "lowest_mixture_of_other_formulas": [{"formula": "La4Ge3", "space_group": "I-43d", "share_of_atoms": 0.333, "formation_energy_eV_per_atom": -0.979, "structure_is_by_analogy": true}, {"formula": "La4N3", "space_group": "R-3m", "share_of_atoms": 0.333, "formation_energy_eV_per_atom": -1.388, "structure_is_from": "OQMD"}, {"formula": "LaAs", "space_group": "Fm-3m", "share_of_atoms": 0.286, "formation_energy_eV_per_atom": -1.834, "structure_is_from": "the Materials Project"}, {"formula": "La", "share_of_atoms": 0.048}], "energy_above_that_mixture_meV_per_atom": 107}, "structure": {"cell": {"a": 6.803, "b": 16.315, "c": 6.816}, "sites": [["La", "4c", 0, 0.0751, 0.25], ["La", "4c", 0, 0.4249, 0.25], ["La", "8d", 0.25, 0.25, 0], ["Ge", "4c", 0, 0.8856, 0.25], ["As", "4c", 0, 0.6132, 0.25], ["N", "4c", 0, 0.2263, 0.25]], "relaxed_in": "r²SCAN+rVV10", "before_relaxation": {"source": "a calculated one from the Alexandria database", "space_group": "Cmcm", "cell": {"a": 6.931, "b": 15.936, "c": 6.937}, "sites": [["La", "4c", 0, 0.0789, 0.25], ["La", "4c", 0, 0.4197, 0.25], ["La", "8d", 0.25, 0.25, 0], ["Ge", "4c", 0, 0.8866, 0.25], ["As", "4c", 0, 0.6135, 0.25], ["N", "4c", 0, 0.2511, 0.25]]}}, "notes_on_the_results": {"notes": ["The crystal's relaxation moved far from the starting structure.", "Through its 2 As and 1 N, La1 shares edges with 4 La, and corners with 13 La (La–As/N–La 80 to 180°). Through its 3 As and 1 N, La2 shares edges with 6 La, and corners with 17 La (La–As/N–La 80 to 180°). Through its 2 As and 2 N, La3 shares edges with 8 La, and corners with 10 La (La–N/As–La 94 to 162°). That count leaves out Ge.", "Started from a learned potential's guess instead, DFT relaxes the crystal into another form, which isn't clearly lower.", "The formation energy is relative to double hcp La, diamond Ge, grey As and N₂ molecules."]}, "run_times": {"relaxation_and_ground_state": ["The learned potential PET-MAD, first guess at the structure, which DFT may not use (14 atoms): 14 s on 4 vCPUs (Intel Xeon).", "r²SCAN+rVV10 single point, 4 runs (14 atoms): from 23 s (90 k-points, light settings) to 49 s (36 k-points, spin-polarised) on 4 vCPUs (Intel Xeon), summing to 2.3 min.", "r²SCAN+rVV10 single point, 30 runs (spin-polarised): from 19 s (14 atoms, 120 k-points, light settings) to 2.2 min (28 atoms, 128 k-points) on 16 vCPUs (Intel Xeon), summing to 27 min.", "r²SCAN+rVV10 relaxation, 6 runs (spin-polarised): from 58 s (14 atoms, 36 k-points, 8 steps) to 2.9 min (28 atoms, 150 k-points, 5 steps) on 16 vCPUs (Intel Xeon), summing to 9.9 min.", "r²SCAN+rVV10 single point with band energies (14 atoms, 300 k-points, bands at 128 k-points, spin-polarised): 2.5 min on 16 vCPUs (Intel Xeon).", "Together these used 11 vCPU-hours."]}}